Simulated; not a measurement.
{"formula": "YPd5Si2", "space_group": "Immm", "property": "relaxed structure and formation energy", "method": {"name": "r²SCAN", "program": "dft", "known_error": "On alloys and other crystals with few anions or none in our tests, it missed measured formation enthalpies by 0.05 eV per atom and volumes by 1.5% on average. Its competing phases and elements may have used any of our builds. Put on one zero, their energies agreed within 0.13 meV per atom in nine of ten, but about one magnetic run in fifty ended in another state."}, "notes": ["A learned potential took the relaxation's first steps, and DFT finished it. No distortion of lower symmetry was looked for, except any that an order of spins or orbitals brings, so the crystal may be unstable against one.", "The hull is built from a list of measured and predicted phases of these elements, in the same method. Most of those were relaxed by a learned potential and then loosely by DFT, which in a few left the potential's cell as it was.", "In our tests the cohesive energies of 22 transition metals missed by 0.4 eV per atom on average, and a compound carries its elements' errors in proportion.", "The states at the Fermi level are averaged over about 0.1 eV.", "A label such as Pd1 counts that element's sites, in the structure's order.", "The formation energy is relative to hcp Y (ferromagnetic in r²SCAN, unlike the real metal; the moments lower that metal by about 40 meV per Y atom), fcc Pd (ferromagnetic in r²SCAN, unlike the real metal; the moments lower that metal by about 10 meV per Pd atom) and diamond Si.", "Our list of phases has no other structure of this formula, so none was compared."], "values": {"formation_energy_eV_per_atom": -0.801, "energy_above_hull_meV_per_atom": 65, "cohesive_energy_eV_per_atom": 5.05, "band_gap_eV": 0.0, "states_at_fermi_level_per_eV_per_atom": 0.38, "unenhanced_sommerfeld_coefficient_mJ_per_K2_per_mol_of_atoms": 0.9, "density_g_per_cm3": 8.61, "volume_Å3_per_atom": 16.32, "magnetic_order": "none", "dimensions_of_bonding": 3, "is_polar": false, "nearest_neighbours_Å": {"Pd–Si": 2.35, "Y–Si": 3.13}, "neighbours": {"Y": "4 Si at 3.13 Å, 14 Pd (8 at 3.20, 2 at 3.51 and 4 at 3.67 Å) and 2 Y at 3.84 Å", "Pd1": "2 Si at 2.38 Å (180° apart), 8 Pd at 2.78 Å and 2 Y at 3.51 Å", "Pd2": "3 Si (1 at 2.35 and 2 at 2.55 Å), 6 Pd (3 at 2.78, 2 at 2.83 and 1 at 2.91 Å) and 2 Y at 3.20 Å", "Si": "7 Pd (2 at 2.35, 1 at 2.38 and 4 at 2.55 Å) and 2 Y at 3.13 Å"}, "shortest_distances_of_other_pairs_Å": {"Si–Si": 3.84}, "lowest_mixture_of_other_formulas": [{"formula": "Y3Pd20Si6", "space_group": "Fm-3m", "share_of_atoms": 0.777, "formation_energy_eV_per_atom": -0.834, "structure_is_by_analogy": true}, {"formula": "YPd2Si2", "space_group": "I4/mmm", "share_of_atoms": 0.223, "formation_energy_eV_per_atom": -0.976, "structure_is_from": "the Materials Project"}], "energy_above_that_mixture_meV_per_atom": 65}, "structure": {"cell": {"a": 3.838, "b": 7.011, "c": 9.702}, "sites": [["Y", "2a", 0, 0, 0], ["Pd", "2d", 0.5, 0, 0.5], ["Pd", "8l", 0, 0.1982, 0.3503], ["Si", "4j", 0.5, 0, 0.2545]], "relaxed_in": "r²SCAN", "before_relaxation": {"source": "a calculated one from the Alexandria database", "space_group": "Immm", "cell": {"a": 3.867, "b": 7.077, "c": 9.758}, "sites": [["Y", "2a", 0, 0, 0], ["Pd", "2d", 0.5, 0, 0.5], ["Pd", "8l", 0, 0.1985, 0.3506], ["Si", "4j", 0.5, 0, 0.254]]}}, "notes_on_the_results": {"notes": ["No lower state came from starting with parallel spins."]}, "run_times": {"relaxation_and_ground_state": ["The learned potential PET-MAD, first guess at the structure, which DFT may not use (8 atoms): 9 s on 4 vCPUs (AMD EPYC).", "r²SCAN single point, 5 runs (8 atoms): from 10 s (288 k-points, light settings) to 26 s (675 k-points) on 4 vCPUs (AMD EPYC), summing to 77 s.", "r²SCAN relaxation, 2 runs (8 atoms): 9 s (288 k-points, 5 steps) and 9 s (675 k-points, 4 steps) on 16 vCPUs (AMD EPYC).", "r²SCAN single point with band energies (8 atoms, 320 k-points, bands at 286 k-points): 10 s on 16 vCPUs (AMD EPYC).", "Together these used 13 vCPU-minutes."]}}